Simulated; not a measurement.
{"formula": "CoPt", "space_group": "P4/mmm", "property": "magnetic moments under pressure", "method": {"name": "r²SCAN, from cells of slightly less and more volume with the shape and atoms relaxed, at 0 K", "program": "dft", "known_error": "In our tests of r²SCAN on three strongly magnetic metals, the net moment's fall with pressure was within 12% of the measured one in two of them, but three times too small in YFe₂, and in 29 crystals whose d ln m/d ln V was 1 or more, another meta-GGA found no magnetic order in half, and typically differed by a factor of two in the rest."}, "notes": ["The values leave out spin–orbit coupling.", "The remaining notes are on the crystal's structure and ground state.", "r²SCAN puts the magnetic metals Cr, Fe and Co too low in energy beside many of their compounds, so one that has been made can seem unstable, most of all where that element is among its competing phases.", "r²SCAN can give a metal moments that are too large, or that the real one lacks, and can choose the wrong order."], "values": {"log_moment_slope_with_log_volume": 0.32, "hydrostatic_bulk_modulus_GPa": 228}, "structure": {"cell": {"a": 2.675, "c": 3.732}, "sites": [["Co", "1a", 0, 0, 0], ["Pt", "1d", 0.5, 0.5, 0.5]], "relaxed_in": "r²SCAN", "starting_structure": "a measured one from the Crystallography Open Database"}, "ground_state": {"method": "r²SCAN", "program": "dft", "energy_above_hull_meV_per_atom": 3, "magnetic_order": "ferromagnetic"}, "notes_on_the_results": {"notes": ["With 2% less and more volume (steps of 0.02 in ln V), and the shape and atoms relaxed, in the same magnetic order, the pressure changes by +4.79 and −4.35 GPa, which is a bulk modulus of 228 GPa. Each 1% of volume changes a by 0.29% and c by 0.41%.", "The integral of the spin density's size, which is 1.38 μB per atom, changes by −0.70% when squeezed and by +0.59% when stretched, so d ln m/d ln V is 0.32. The net moment changes by −0.015 and +0.012 μB per formula unit."]}, "run_times": {"this_property": ["r²SCAN relaxation in a fixed cell, 5 runs (2 atoms, 7,776 k-points, spin-polarised, 1 step): 9 to 32 s each on 16 vCPUs, summing to 77 s."]}}